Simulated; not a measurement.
{"formula": "Sr5Ga6O14", "space_group": "P2_1/c", "property": "relaxed structure and formation energy", "method": {"name": "r²SCAN", "program": "dft", "known_error": "On oxides and halides in our tests, it missed measured formation enthalpies by 0.07 eV per atom and volumes by 1% on average. Its competing phases and elements may have used one too. Put on one zero, their energies agreed within 0.13 meV per atom in nine of ten, but about one magnetic run in fifty ended in another state."}, "notes": ["A learned potential took the relaxation's first steps, and DFT finished it. No distortion of lower symmetry was looked for, except any that an order of spins or orbitals brings, so the crystal may be unstable against one.", "The hull is built from a list of measured and predicted phases of these elements, in the same method. Most of those were relaxed by a learned potential and then loosely by DFT, which in a few left the potential's cell as it was.", "A label such as Sr1 counts that element's sites, in the structure's order.", "The measured crystal that matches it was made under high pressure, and may be only metastable at normal pressure.", "The formation energy is relative to fcc Sr (ferromagnetic in r²SCAN, unlike the real metal; the moments lower that metal by about 8 meV per Sr atom), α-Ga and O₂ molecules.", "Our list of phases has no other structure of this formula, so none was compared.", "The gap in r²SCAN is typically 20 to 30% too narrow, by our tests."], "structure": {"cell": {"a": 8.156, "b": 8.191, "c": 10.894, "beta": 92.33}, "sites": [["Sr", "2a", 0, 0, 0], ["Sr", "4e", 0.1593, 0.09, 0.469], ["Sr", "4e", 0.4083, 0.7477, 0.0026], ["Ga", "4e", 0.1043, 0.7287, 0.7394], ["Ga", "4e", 0.2688, 0.0862, 0.753], ["Ga", "4e", 0.3867, 0.0598, 0.2122], ["O", "4e", 0.1015, 0.1816, 0.8377], ["O", "4e", 0.1058, 0.7208, 0.9056], ["O", "4e", 0.1633, 0.5774, 0.1618], ["O", "4e", 0.228, 0.5819, 0.6515], ["O", "4e", 0.3369, 0.2381, 0.6387], ["O", "4e", 0.4133, 0.0586, 0.3771], ["O", "4e", 0.4243, 0.0104, 0.8654]], "relaxed_in": "r²SCAN", "before_relaxation": {"source": "a measured one from the Crystallography Open Database", "space_group": "P2_1/c", "cell": {"a": 8.143, "b": 8.18, "c": 10.876, "beta": 91.97}, "sites": [["Sr", "2a", 0, 0, 0], ["Sr", "4e", 0.1584, 0.093, 0.4708], ["Sr", "4e", 0.407, 0.7452, 0.0019], ["Ga", "4e", 0.1036, 0.7292, 0.7386], ["Ga", "4e", 0.2689, 0.0867, 0.7536], ["Ga", "4e", 0.386, 0.0586, 0.2115], ["O", "4e", 0.1021, 0.1828, 0.8382], ["O", "4e", 0.1043, 0.7221, 0.9043], ["O", "4e", 0.1647, 0.5775, 0.1623], ["O", "4e", 0.2273, 0.5817, 0.6512], ["O", "4e", 0.3384, 0.2379, 0.6398], ["O", "4e", 0.4107, 0.0579, 0.3764], ["O", "4e", 0.4238, 0.0106, 0.8649]]}}, "values": {"formation_energy_eV_per_atom": -2.561, "energy_above_hull_meV_per_atom": 4, "cohesive_energy_eV_per_atom": 5.19, "band_gap_eV": 3.7, "gap_is_direct": false, "least_direct_gap_eV": 3.71, "density_g_per_cm3": 4.93, "volume_Å3_per_atom": 14.54, "magnetic_order": "none", "dimensions_of_bonding": 3, "is_polar": false, "nearest_neighbours_Å": {"Ga–O": 1.8, "Sr–O": 2.35}, "neighbours": {"Sr1": "6 O (2 at 2.48, 2 at 2.53 and 2 at 2.67 Å)", "Sr2": "7 O at 2.35 to 2.94 Å", "Sr3": "8 O at 2.46 to 3.04 Å", "Ga1, Ga2 and Ga3": "4 O at 1.80 to 1.89 Å [GaO₄ tetrahedron, angles 97 to 121°]", "O1, O4, O5 and O7": "2 Ga at 1.83 to 1.89 Å (111 to 128° apart) and 2 Sr at 2.39 to 2.77 Å", "O2": "1 Ga at 1.81 Å and 4 Sr (1 at 2.65, 2 at 2.67 and 1 at 2.82 Å)", "O3": "2 Ga at 1.86 and 1.87 Å (119° apart) and 3 Sr (1 at 2.51, 1 at 2.94 and 1 at 3.04 Å)", "O6": "1 Ga at 1.80 Å and 3 Sr (1 at 2.35, 1 at 2.46 and 1 at 2.86 Å)"}, "shortest_distances_of_other_pairs_Å": {"Ga–Ga": 3.06, "Sr–Sr": 3.09, "Sr–Ga": 3.19}, "lowest_mixture_of_other_formulas": [{"formula": "Sr3Ga4O9", "space_group": "P-1", "share_of_atoms": 0.64, "formation_energy_eV_per_atom": -2.548, "structure_is_from": "the Materials Project"}, {"formula": "Sr2Ga2O5", "space_group": "Pbca", "share_of_atoms": 0.36, "formation_energy_eV_per_atom": -2.596, "structure_is_from": "the Materials Project"}], "energy_above_that_mixture_meV_per_atom": 4}, "measured": ["Measured at 298 K: a = 8.143 Å, b = 8.180 Å, c = 10.876 Å and β = 91.97° (Kahlenberg et al., Journal of Solid State Chemistry, 2015; COD 1561868). That crystal was made under high pressure. The relaxed volume is 0.4% larger. In the measured cell, the relaxed fractional coordinates put every atom within 0.04 Å of its measured place."], "notes_on_the_results": {"notes": ["Through its 6 O, Sr1 shares edges with 4 Sr and 2 Ga, and corners with 2 Sr (Sr–O–Sr 140°) and 6 Ga. Through its 7 O, Sr2 shares faces with 2 Sr, edges with 3 Sr and 2 Ga, and corners with 1 Sr and 7 Ga. Through its 8 O, Sr3 shares a face with 1 Sr, edges with 5 Sr and 3 Ga, and corners with 7 Ga. Through its 4 O, Ga1 shares edges with 3 Sr, and corners with 5 Sr and 3 Ga (Ga–O–Ga 119 to 128°). Through its 4 O, Ga2 shares an edge with 1 Sr, and corners with 7 Sr and 4 Ga (Ga–O–Ga 111 to 122°). Through its 4 O, Ga3 shares edges with 2 Sr, and corners with 5 Sr and 3 Ga (Ga–O–Ga 111 to 128°).", "The relaxed crystal is itself among the listed phases, one from the Materials Project, and the Materials Project or the COD lists a sample in its space group.", "No moments survive from a start with parallel spins.", "The band gap is indirect, from the zone-boundary point k = (0.5, 0, 0) to Γ. The least direct gap lies at Γ. Here k is in the reciprocal axes of the conventional cell."]}, "run_times": {"relaxation_and_ground_state": ["The learned potential PET-MAD, first guess at the structure, which DFT may not use (50 atoms): 12 s on 4 vCPUs (AMD EPYC).", "r²SCAN single point, 2 runs (50 atoms): 20 s (18 k-points, spin-polarised) and 25 s (60 k-points) on 16 vCPUs (AMD EPYC).", "r²SCAN relaxation (50 atoms, 18 k-points, 5 steps): 18 s on 16 vCPUs (AMD EPYC).", "r²SCAN single point with band energies, 2 runs (50 atoms, 18 k-points): 23 s (bands at 26 k-points) and 43 s (bands at 59 k-points) on 16 vCPUs (AMD EPYC).", "Together these used 35 vCPU-minutes."]}}